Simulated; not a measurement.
{"material": "amorphous GaYO₃ on SiGe", "family": "amorphous insulators on silicon, germanium and other cubic channels", "design": {"channel": "SiGe", "host": "Ga", "guest": "Y", "share": 0.5, "nitrogen": 0}, "what": "one cell of amorphous GaYO₃", "formula": "Ga22Y22O66", "method": "Quenched from the melt with the learned potential PET-MAD, which also gave the vibrations, and relaxed with its cell in r²SCAN (our DFT code). The gap with vibrations is from one snapshot, so its difference from the gap at rest is noisy. A gap is at Γ. It passes over one filled level for every 20 anions, and up to as many empty ones that are spread over fewer than ten atoms. The optical permittivity is from r²SCAN in VASP.", "check_against_measurements": {"summary": "This method failed its check, against internal photoemission from one group on 12 channels and photoemission from seven groups on silicon. Between channels, a change in the insulator's conduction edge over the channel's valence edge was 0.68 eV off (root mean square), where 0.5 was allowed and predicting no change gives 0.70. A change of insulator was 0.69 eV off for electrons, against 0.64, and 0.87 for holes, against 0.92. Without silica, both were about twice as far off as predicting no change. Against internal photoemission, the conduction edges of insulators other than silica lay 0.5 eV too low on silicon, on average, and 0.5 eV too high on germanium. Barriers for holes were 0.7 eV too high on average, and Al₂O₃'s and HfO₂'s on silicon 0.9 to 2.3 eV too high. Nine of the alloy channels weren't compared, SiGe among them. The channel's gap, which the barrier for electrons subtracts, is unchecked, as are the density, the permittivity and the bonds.", "properties": {}}, "caveats": ["By our own rule, a cell is partly crystallised if its cations' strongest Bragg peak is over half a perfect crystal's. Glassy ones have 0.15 to 0.4 of it, and some lie between.", "The hybrid's gaps of these glasses can miss those of real films by about 2 eV either way. Silica's is 9.9 eV against a measured 8.9 (Afanas'ev and Stesmans, 2000)."], "quench_ps": 14.7, "partly_crystallised": false, "density_g_cm3": 4.985, "optical_permittivity_zz": 3.536, "gap_ev": {"r2scan": 3.727, "hse06": 4.775, "dielectric_dependent_pbe0": 5.82, "dielectric_dependent_pbe0_with_vibrations": 5.521}, "cations": {"Ga": {"anions_around": 4.409, "median_bond_angstrom": 1.879}, "Y": {"anions_around": 6.591, "median_bond_angstrom": 2.309}}, "largest_force_left_ev_angstrom": 0.043, "structure_from_learned_potential": {"lattice_angstrom": [[11.501, 0.0, 0.0], [0.0, 11.501, 0.0], [0.0, 0.0, 11.501]], "sites_fractional": [["O", 0.9403, 0.253, 0.6487], ["Y", 0.2295, 0.1261, 0.4586], ["O", 0.9229, 0.7034, 0.4326], ["O", 0.0394, 0.9174, 0.8433], ["O", 0.3556, 0.3866, 0.1031], ["Y", 0.2988, 0.0203, 0.1589], ["Y", 0.2099, 0.2746, 0.7103], ["Y", 0.7779, 0.995, 0.1721], ["Ga", 0.6057, 0.5627, 0.5634], ["O", 0.0965, 0.6944, 0.1427], ["Ga", 0.5225, 0.8881, 0.3395], ["O", 0.4543, 0.6037, 0.5523], ["O", 0.6306, 0.5101, 0.7252], ["O", 0.5299, 0.2441, 0.9404], ["O", 0.8233, 0.4788, 0.5729], ["O", 0.5834, 0.91, 0.4857], ["Ga", 0.0048, 0.7817, 0.7531], ["O", 0.8356, 0.8071, 0.7785], ["Y", 0.2089, 0.7119, 0.9809], ["O", 0.7088, 0.122, 0.0461], ["Ga", 0.0713, 0.7318, 0.5156], ["Ga", 0.8822, 0.9223, 0.8948], ["Ga", 0.4417, 0.5148, 0.0715], ["O", 0.9243, 0.9037, 0.2743], ["O", 0.077, 0.2713, 0.8628], ["O", 0.5701, 0.1471, 0.4934], ["O", 0.8743, 0.645, 0.1998], ["Ga", 0.4689, 0.2784, 0.549], ["O", 0.0038, 0.646, 0.6626], ["O", 0.6797, 0.6, 0.4121], ["Y", 0.2436, 0.6548, 0.2941], ["Ga", 0.5952, 0.6116, 0.8558], ["O", 0.4131, 0.7788, 0.2931], ["O", 0.5777, 0.2263, 0.7023], ["O", 0.3369, 0.6333, 0.1112], ["Y", 0.7102, 0.7059, 0.104], ["O", 0.8497, 0.0532, 0.8093], ["Ga", 0.6794, 0.8262, 0.7263], ["O", 0.587, 0.3943, 0.5064], ["O", 0.1728, 0.4659, 0.6912], ["Ga", 0.3782, 0.1577, 0.9341], ["O", 0.1671, 0.0294, 0.2923], ["O", 0.0335, 0.4113, 0.1285], ["O", 0.3804, 0.3801, 0.6389], ["Y", 0.3654, 0.732, 0.6471], ["Ga", 0.0889, 0.3876, 0.2765], ["Ga", 0.9379, 0.3131, 0.8075], ["Ga", 0.9901, 0.753, 0.2653], ["O", 0.3572, 0.1612, 0.5971], ["O", 0.7374, 0.6236, 0.9267], ["O", 0.5266, 0.2658, 0.2155], ["Y", 0.8267, 0.5882, 0.7303], ["O", 0.0235, 0.1048, 0.4603], ["Ga", 0.347, 0.3428, 0.2606], ["Y", 0.58, 0.4632, 0.3163], ["O", 0.7808, 0.2988, 0.8074], ["O", 0.4339, 0.021, 0.3035], ["O", 0.3196, 0.2947, 0.8639], ["Y", 0.4599, 0.8907, 0.9082], ["O", 0.2974, 0.7898, 0.8246], ["O", 0.7034, 0.7116, 0.6143], ["O", 0.0387, 0.6852, 0.8822], ["O", 0.5507, 0.7872, 0.0397], ["Y", 0.2667, 0.482, 0.5191], ["Ga", 0.8289, 0.2522, 0.3128], ["O", 0.8179, 0.8711, 0.029], ["O", 0.2002, 0.2784, 0.2484], ["O", 0.3202, 0.8597, 0.0595], ["O", 0.5724, 0.5648, 0.1521], ["O", 0.2494, 0.1453, 0.0316], ["Y", 0.7363, 0.3168, 0.6136], ["O", 0.5426, 0.7483, 0.7867], ["Ga", 0.0888, 0.5407, 0.7982], ["Y", 0.1822, 0.3281, 0.0175], ["O", 0.0627, 0.8631, 0.6197], ["O", 0.4669, 0.0556, 0.0461], ["Y", 0.9798, 0.5646, 0.0409], ["O", 0.1265, 0.5177, 0.3599], ["O", 0.4734, 0.5293, 0.9152], ["O", 0.8072, 0.9632, 0.5328], ["Y", 0.4866, 0.0321, 0.6326], ["Y", 0.956, 0.0385, 0.6421], ["O", 0.7536, 0.3885, 0.2875], ["O", 0.3919, 0.2491, 0.3924], ["Ga", 0.431, 0.7622, 0.137], ["O", 0.6738, 0.0911, 0.3035], ["Y", 0.6872, 0.1425, 0.8529], ["O", 0.1646, 0.3017, 0.5106], ["O", 0.9061, 0.1358, 0.2344], ["O", 0.2223, 0.6672, 0.5346], ["O", 0.3739, 0.0415, 0.8196], ["O", 0.9432, 0.4752, 0.8411], ["Ga", 0.7124, 0.0683, 0.4606], ["Ga", 0.5672, 0.1814, 0.0846], ["Y", 0.4834, 0.3718, 0.7995], ["Ga", 0.0077, 0.263, 0.5047], ["O", 0.3739, 0.4846, 0.3355], ["Ga", 0.5203, 0.1533, 0.3351], ["O", 0.9626, 0.3436, 0.3722], ["Y", 0.8631, 0.5232, 0.391], ["O", 0.6114, 0.9649, 0.7736], ["O", 0.1628, 0.5204, 0.9493], ["O", 0.6661, 0.8424, 0.2635], ["Y", 0.214, 0.9576, 0.7468], ["Ga", 0.0109, 0.0368, 0.3124], ["O", 0.139, 0.0998, 0.6563], ["O", 0.8017, 0.2065, 0.4681], ["Y", 0.751, 0.7951, 0.4432], ["O", 0.3426, 0.9115, 0.6087], ["O", 0.1187, 0.7784, 0.3626]]}, "structure_after_r2scan": {"lattice_angstrom": [[11.486, -0.122, 0.088], [-0.122, 11.72, -0.088], [0.088, -0.088, 11.251]], "sites_fractional": [["O", 0.9409, 0.2494, 0.6429], ["Y", 0.2285, 0.081, 0.4791], ["O", 0.912, 0.7187, 0.4238], ["O", 0.0458, 0.9019, 0.8628], ["O", 0.3777, 0.3822, 0.1178], ["Y", 0.2955, 0.0132, 0.1632], ["Y", 0.2191, 0.2734, 0.7072], ["Y", 0.7698, 0.9804, 0.1724], ["Ga", 0.6059, 0.5583, 0.5646], ["O", 0.0964, 0.702, 0.1346], ["Ga", 0.518, 0.9037, 0.3455], ["O", 0.4537, 0.6029, 0.5653], ["O", 0.6342, 0.5084, 0.7264], ["O", 0.5382, 0.2321, 0.9439], ["O", 0.8312, 0.478, 0.5758], ["O", 0.5382, 0.8761, 0.5071], ["Ga", 0.0079, 0.7792, 0.7521], ["O", 0.8406, 0.8106, 0.7769], ["Y", 0.2138, 0.7101, 0.9736], ["O", 0.7148, 0.0969, 0.0353], ["Ga", 0.0675, 0.7408, 0.5128], ["Ga", 0.8852, 0.9184, 0.9009], ["Ga", 0.4438, 0.5193, 0.0798], ["O", 0.9248, 0.9081, 0.2619], ["O", 0.0828, 0.2773, 0.8621], ["O", 0.5669, 0.1443, 0.4912], ["O", 0.873, 0.6485, 0.1928], ["Ga", 0.476, 0.2845, 0.5509], ["O", 0.9976, 0.6571, 0.6431], ["O", 0.6797, 0.5912, 0.4134], ["Y", 0.2308, 0.6612, 0.2973], ["Ga", 0.5954, 0.6145, 0.8535], ["O", 0.3968, 0.8066, 0.2899], ["O", 0.5817, 0.2267, 0.7009], ["O", 0.3379, 0.6354, 0.1143], ["Y", 0.7051, 0.6979, 0.1082], ["O", 0.8597, 0.0477, 0.8148], ["Ga", 0.6845, 0.828, 0.7242], ["O", 0.5958, 0.3952, 0.5095], ["O", 0.1653, 0.4583, 0.6863], ["Ga", 0.3829, 0.1552, 0.9414], ["O", 0.1595, 0.0419, 0.2899], ["O", 0.0198, 0.4072, 0.1161], ["O", 0.3897, 0.383, 0.6499], ["Y", 0.3817, 0.7656, 0.6087], ["Ga", 0.0745, 0.4028, 0.2681], ["Ga", 0.9432, 0.312, 0.8053], ["Ga", 0.9847, 0.7589, 0.2615], ["O", 0.3612, 0.1707, 0.588], ["O", 0.7388, 0.6215, 0.9248], ["O", 0.5916, 0.2448, 0.2221], ["Y", 0.8317, 0.5895, 0.7315], ["O", 0.0156, 0.0993, 0.4624], ["Ga", 0.3281, 0.3625, 0.275], ["Y", 0.5961, 0.4358, 0.3093], ["O", 0.7861, 0.2927, 0.8091], ["O", 0.405, 0.0372, 0.3294], ["O", 0.3272, 0.2895, 0.8699], ["Y", 0.465, 0.8879, 0.9046], ["O", 0.3082, 0.7968, 0.8037], ["O", 0.7066, 0.7069, 0.6176], ["O", 0.0484, 0.6735, 0.8699], ["O", 0.5485, 0.7805, 0.0367], ["Y", 0.2866, 0.4974, 0.5388], ["Ga", 0.8382, 0.2627, 0.3057], ["O", 0.8129, 0.8609, 0.0306], ["O", 0.1882, 0.3022, 0.2342], ["O", 0.3193, 0.858, 0.0497], ["O", 0.5753, 0.5571, 0.1633], ["O", 0.2516, 0.1429, 0.0387], ["Y", 0.7451, 0.3194, 0.6137], ["O", 0.5508, 0.7508, 0.7892], ["Ga", 0.0968, 0.5265, 0.8085], ["Y", 0.1873, 0.3257, 0.0216], ["O", 0.0617, 0.8718, 0.6225], ["O", 0.4676, 0.0505, 0.0593], ["Y", 0.9767, 0.5654, 0.0426], ["O", 0.0767, 0.5431, 0.341], ["O", 0.4774, 0.5282, 0.92], ["O", 0.7845, 0.9636, 0.537], ["Y", 0.4813, 0.0405, 0.6352], ["Y", 0.9517, 0.0343, 0.6392], ["O", 0.7756, 0.4004, 0.2787], ["O", 0.4294, 0.2918, 0.3768], ["Ga", 0.4269, 0.7682, 0.1372], ["O", 0.6367, 0.0319, 0.3137], ["Y", 0.6948, 0.1354, 0.8464], ["O", 0.1816, 0.2882, 0.5063], ["O", 0.8886, 0.1308, 0.2351], ["O", 0.2288, 0.6798, 0.5217], ["O", 0.3793, 0.0414, 0.821], ["O", 0.9447, 0.4719, 0.84], ["Ga", 0.7102, 0.0727, 0.4566], ["Ga", 0.5814, 0.1653, 0.084], ["Y", 0.495, 0.3679, 0.8106], ["Ga", 0.0267, 0.2583, 0.5028], ["O", 0.3292, 0.5038, 0.3456], ["Ga", 0.5136, 0.1555, 0.3341], ["O", 0.9682, 0.3387, 0.3777], ["Y", 0.8754, 0.5316, 0.3948], ["O", 0.6132, 0.965, 0.7675], ["O", 0.1722, 0.5176, 0.9554], ["O", 0.6558, 0.8225, 0.266], ["Y", 0.2095, 0.959, 0.7607], ["Ga", 0.0034, 0.0418, 0.3064], ["O", 0.1369, 0.0986, 0.6662], ["O", 0.7871, 0.2097, 0.4532], ["Y", 0.7343, 0.7836, 0.442], ["O", 0.3152, 0.9427, 0.5923], ["O", 0.1133, 0.7924, 0.3613]]}, "run_times": ["r²SCAN and HSE06 on the channel's crystal in our DFT code (8 atoms): 40 s on 16 vCPUs (AMD EPYC).", "melt, quench and vibrations of the glass with PET-MAD, 6 runs (110 atoms): 2,255 to 2,352 s each on 4 vCPUs (AMD EPYC).", "r²SCAN relaxation of the glass in our DFT code, 6 runs (110 atoms): 158 to 882 s each on 16 vCPUs (AMD EPYC, Intel Xeon).", "levels of the glass in our DFT code, once with HSE06 and twice with dielectric-dependent PBE0, 6 runs (110 atoms): 280 to 1,529 s each on 16 vCPUs (AMD EPYC, Intel Xeon).", "melt and quench of the insulator on the channel with PET-MAD, 10 runs (229 atoms): 613 to 1,664 s each on 16 vCPUs (AMD EPYC, Intel Xeon).", "r²SCAN relaxation of the stack in our DFT code, 10 runs (229 atoms): 154 to 571 s each on 16 vCPUs (AMD EPYC, Intel Xeon)."]}